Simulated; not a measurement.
{"formula": "Mg2Pd6P", "space_group": "Immm", "property": "Bader charges", "method": {"name": "r²SCAN, with Bader's analysis of the density", "program": "our DFT code", "known_error": "In our tests on over 100 crystals, our DFT code's and VASP's mean charges of an element differed by 0.01 e in the median, and by about 0.3 e at most, in perchlorates, where our DFT code's match a calculation with all the electrons."}, "notes": ["A Bader charge is not an oxidation state: in a salt it's usually smaller, and in an alloy it also counts how the atoms share the space.", "Our own script averages the atoms' charges, and gives any maximum of the density on a bond between two like atoms of a non-metal or metalloid to those atoms.", "Electrons between the atoms, as in an electride, count as an atom's unless the density has a maximum there."], "values": {"mean_charges_e": {"Mg": 1.62, "Pd": -0.59, "P": 0.31}, "mean_basin_volumes_Å3": {"Mg": 6.2, "Pd": 20.1, "P": 10.8}}, "structure": {"cell": {"a": 5.797, "b": 5.969, "c": 8.302}, "sites": [["Mg", "4i", 0, 0, 0.2474], ["Pd", "4j", 0.5, 0, 0.2657], ["Pd", "8n", 0.2379, 0.2684, 0], ["P", "2b", 0, 0.5, 0.5]], "relaxed_in": "r²SCAN", "starting_structure": "a calculated one from the Alexandria database"}, "ground_state": {"method": "r²SCAN", "program": "our DFT code", "energy_above_hull_meV_per_atom": 23, "magnetic_order": "none"}, "run_times": {"this_property": ["Our DFT code, r²SCAN single point with Bader charges (9 atoms, 576 k-points): 32 s on 4 vCPUs (AMD EPYC)."]}}